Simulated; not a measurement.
{"formula": "ScPd6Cu", "space_group": "P4/mmm", "property": "Bader charges", "method": {"name": "r²SCAN, with Bader's analysis of the density", "program": "our DFT code", "known_error": "In our tests on over 100 crystals, our DFT code's and VASP's mean charges of an element differed by 0.01 e in the median, and by about 0.3 e at most, in perchlorates, where our DFT code's match a calculation with all the electrons."}, "notes": ["Sites are numbered by element in the order of the structure's list, and are given only where an element's atoms differ by 0.05 e or more.", "A Bader charge is not an oxidation state: in a salt it's usually smaller, and in an alloy it also counts how the atoms share the space.", "Our own script averages the atoms' charges, and gives any maximum of the density on a bond between two like atoms of a non-metal or metalloid to those atoms.", "Electrons between the atoms, as in an electride, count as an atom's unless the density has a maximum there."], "structure": {"cell": {"a": 3.909, "c": 7.826}, "sites": [["Sc", "1a", 0, 0, 0], ["Pd", "1c", 0.5, 0.5, 0], ["Pd", "1d", 0.5, 0.5, 0.5], ["Pd", "4i", 0, 0.5, 0.2571], ["Cu", "1b", 0, 0, 0.5]], "relaxed_in": "r²SCAN", "starting_structure": "a calculated one from the Alexandria database"}, "values": {"mean_charges_e": {"Sc": 1.67, "Pd": -0.33, "Cu": 0.3}, "charges_of_unlike_sites_e": {"Pd1": -0.52, "Pd2": -0.14, "Pd3": -0.33}, "mean_basin_volumes_Å3": {"Sc": 9.7, "Pd": 16.4, "Cu": 11.5}}, "ground_state": {"method": "r²SCAN", "program": "our DFT code", "energy_above_hull_meV_per_atom": 33, "magnetic_order": "none"}, "run_times": {"this_property": ["Our DFT code, r²SCAN single point with Bader charges (8 atoms, 810 k-points): 37 s on 4 vCPUs (Intel Xeon)."]}}